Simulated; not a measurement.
{"formula": "Sr6MgCu", "space_group": "Amm2", "property": "magnetic moments under pressure", "method": {"name": "r²SCAN, from cells of slightly less and more volume with the shape and atoms relaxed, at 0 K", "program": "dft", "known_error": "In our tests of r²SCAN on three strongly magnetic metals, the net moment's fall with pressure was within 12% of the measured one in two of them, but three times too small in YFe₂, and in 29 crystals whose d ln m/d ln V was 1 or more, another meta-GGA found no magnetic order in half, and typically differed by a factor of two in the rest."}, "notes": ["The remaining notes are on the crystal's structure and ground state.", "r²SCAN can give a metal moments that are too large, or that the real one lacks, and can choose the wrong order."], "caution": "Some of these results are doubtful; see the notes after them.", "structure": {"cell": {"a": 4.375, "b": 12.162, "c": 13.84}, "sites": [["Sr", "2a", 0, 0, 0], ["Sr", "2b", 0.5, 0, 0.2586], ["Sr", "4d", 0, 0.1668, 0.7221], ["Sr", "4e", 0.5, 0.222, 0.4778], ["Mg", "2a", 0, 0, 0.4934], ["Cu", "2b", 0.5, 0, 0.6061]], "relaxed_in": "r²SCAN", "starting_structure": "a calculated one from the Alexandria database"}, "values": {"log_moment_slope_with_log_volume": null, "hydrostatic_bulk_modulus_GPa": null}, "ground_state": {"method": "r²SCAN", "program": "dft", "energy_above_hull_meV_per_atom": 82, "magnetic_order": "ferromagnetic", "kind_of_order_is_decided_in_this_method": false}, "notes_on_the_results": {"notes": ["The moments end in another state, even with no strain, so the numbers that follow may be far off, and don't count as results. With 2% less and more volume (steps of 0.02 in ln V), and the shape and atoms relaxed, in the same magnetic order, the pressure changes by +0.28 and −0.26 GPa, which is a bulk modulus of 13.6 GPa. Each 1% of volume changes a by 0.21%, b by 0.40% and c by 0.39%. The integral of the spin density's size, which is 0.32 μB per atom, changes by −0.39% when squeezed and by +0.33% when stretched, but some spins turn over, so no slope is given.", "Its elastic constants didn't settle whether the structure is mechanically stable, and these results are for it with its symmetry kept.", "The remaining notes are on the crystal's structure and ground state.", "The magnetic order is undecided, since no order with opposed spins was tried."]}, "run_times": {"this_property": ["r²SCAN relaxation in a fixed cell, 6 runs (8 atoms, 240 k-points, spin-polarised): from 59 s (1 step) to 4.3 min (2 steps) on 16 vCPUs, summing to 13 min."]}}